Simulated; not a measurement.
{"formula": "CeIrSi2", "space_group": "Cmcm", "property": "Mössbauer parameters", "of": {"nucleus": "193Ir"}, "method": {"name": "r²SCAN", "program": "dft", "known_error": "These runs use the DFT code's usual PAW data, as the ground state did."}, "notes": ["The hyperfine field rests on the calculated magnetic order, leaves out its orbital and dipolar parts, which can be as large, and isn't given as a value. It has hardly been tested at this nucleus, and may be several times off.", "Spin–orbit coupling is left out, which can move the gradients at and beside Ce and Ir. In our tests it moved some heavy elements' by next to nothing, and Bi's in Bi₂Se₃ by over half.", "The gradients are those of the magnetic state, whose order, uneven filling of the orbitals or slight distortion can give a site a gradient or an asymmetry that the structure's symmetry forbids.", "Where the asymmetry is near 1, the signs and Vzz's axis say little.", "The remaining notes are on the crystal's structure and ground state.", "r²SCAN leaves the 4f electron of trivalent Ce at the Fermi level, which can make an insulator a metal. A partly filled 4f shell has several states in r²SCAN, and a calculation can end in one that is up to 0.1 eV per atom above the lowest.", "r²SCAN can give a metal moments that are too large, or that the real one lacks, and can choose the wrong order."], "caution": "The crystal's structure or ground state is in some doubt; see the notes after the results.", "values": {"sites": {"Ir": {"isomer_shift_mm_per_s": 1.11, "quadrupole_splitting_mm_per_s": -0.65, "Vzz_1e21_V_per_m2": -3.8, "asymmetry": 0.85, "Vzz_axis": "along b (towards a neighbouring Si)", "contact_hyperfine_field_T": null}}}, "structure": {"cell": {"a": 4.221, "b": 16.814, "c": 4.188}, "sites": [["Ce", "4c", 0, 0.1068, 0.25], ["Ir", "4c", 0, 0.3222, 0.25], ["Si", "4c", 0, 0.4625, 0.25], ["Si", "4c", 0, 0.7503, 0.25]], "relaxed_in": "r²SCAN", "starting_structure": "a calculated one from the Materials Project"}, "ground_state": {"method": "r²SCAN", "program": "dft", "energy_above_hull_meV_per_atom": 8, "magnetic_order": "antiferromagnetic"}, "notes_on_the_results": {"notes": ["The parameters are for atoms at rest. Velocities are for the γ ray of 73 keV. The splitting has the sign of eQVzz, for the ground level's tabulated quadrupole moment Q of +751 mb (Stone, IAEA, INDC(NDS)-0833, 2021).", "At Ir the calculation gives a contact hyperfine field of size 5.2 T.", "By Löwdin's projections in the DFT code, Ir's d orbitals hold 8.09 electrons, and dxy + dx²−y² − (dxz + dyz)/2 − dz² is −0.04, with z along the axis of Vzz. These counts move charge from anions to cations, so they compare only between sites with like neighbours, and to about 0.03 electron. A positive imbalance makes Vzz more positive, but uneven p orbitals, which aren't counted, often outweigh it.", "The isomer shift is against Ir metal, from the density at the nucleus by a straight line that is fitted to the measured shifts of 7 sites. So few sites make the known error itself unsure, and five of them are complex ions, which we calculated in salts of our own choice.", "The remaining notes are on the crystal's structure and ground state.", "A further run with spin–orbit coupling ended with markedly other moments than the ground state's, which may or may not be the coupling's doing."]}, "run_times": {"this_property": ["r²SCAN single point with electric field gradients (8 atoms, 2,700 k-points, spin-polarised): 96 s on 16 vCPUs (Intel Xeon).", "r²SCAN single point with electric field gradients on a coarser k-mesh as a check (8 atoms, 1,200 k-points, spin-polarised): 4.4 min on 4 vCPUs (Intel Xeon).", "r²SCAN single point (8 atoms, 576 k-points, spin-polarised): 1.8 min on 16 vCPUs (AMD EPYC).", "Together these used 72 vCPU-minutes."]}}